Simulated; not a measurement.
{"formula": "Ba4TiSb4", "space_group": "P4_2/nmc", "property": "point defect", "of": {"defect": "interstitial H"}, "method": {"name": "HSE06 supercell at one k-point, with the atoms held where r²SCAN+rVV10 left them after a search in PBEsol, and corrected for its size", "program": "VASP 6.6.1, with our DFT code for the band gap and the permittivities, and pydefect 0.10.1 for the correction"}, "notes": ["Charges from +1 to −1 were calculated, in a supercell of 54 atoms whose images lie 10.0 Å apart. There, at one mean-value k-point, away from Γ, VASP relaxed ten defect structures with PBEsol, and then, with r²SCAN+rVV10, the best at each charge that the defect held. A relaxation stops, often at its first step in the second functional, once it is predicted to gain under 4 meV more in the first or 8 meV in the second, and that gain is counted. One that runs out of steps may have up to 50 meV left. The size correction (after Kumagai and Oba) uses a static permittivity of 16.5 to 17.0 by axis.", "Only its likeliest places were calculated, so a lower one may have been missed. Only the nearest neighbours are listed, so longer bonds may be left out.", "The remaining notes are on the crystal's structure and ground state.", "Without spin–orbit coupling, a narrow gap in r²SCAN+rVV10 of a compound of Sb, Te, Hg or Tl can be too wide as well as too narrow.", "With spin–orbit coupling a gap in r²SCAN+rVV10 is usually too narrow, so it needn't be nearer the real one than the gap without."], "values": {"host_band_gap_eV": 1.09, "stable_charges": [1, 0, -1], "transition_levels": [{"charges": "+1/0", "above_valence_band_eV": 0.62, "below_conduction_band_eV": 0.46}, {"charges": "0/-1", "above_valence_band_eV": 0.92, "below_conduction_band_eV": 0.16}]}, "structure": {"origin_choice": 2, "cell": {"a": 9.975, "c": 7.267}, "sites": [["Ba", "8g", 0.25, 0.0228, 0.5653], ["Ti", "2a", 0.75, 0.25, 0.75], ["Sb", "8g", 0.25, 0.5249, 0.0484]], "relaxed_in": "r²SCAN+rVV10", "starting_structure": "a calculated one from the Alexandria database"}, "ground_state": {"method": "r²SCAN+rVV10", "program": "our DFT code", "energy_above_hull_meV_per_atom": 17, "magnetic_order": "none"}, "notes_on_the_results": {"notes": ["VASP then ran HSE06 on four of the defect's structures and on the perfect cell, with the atoms held. Those are the states that were stable in r²SCAN or might become so, and the hybrid hasn't tested any other charge. The valence-band top is the perfect cell's highest level, moved by r²SCAN's step from its k-point to the true top, and the gap of 1.1 eV is HSE06's by our DFT code. These values leave out spin–orbit coupling, which narrows the ground state's gap by 0.15 eV.", "As the Fermi level rises through the gap, the defect's charge goes from +1 to 0, then −1. (+1/0) lies 0.62 eV above the valence-band top and 0.46 eV below the conduction-band bottom. (0/−1) lies 0.92 eV above the valence-band top and 0.16 eV below the conduction-band bottom.", "Counting from the valence-band top, the study from r²SCAN+rVV10's energies, in the same gap, has (+1/0) at 0.69 eV; (0/−1) at 0.74 eV.", "At a charge of +1, it has 1 Sb at 1.79 Å. At a charge of 0, with one unpaired electron and 83% of the atoms' spin on one Ti, it has 1 Sb at 1.79 Å. At a charge of −1, it has 1 Ti at 1.74 Å.", "The remaining notes are on the crystal's structure and ground state.", "Another structure of this formula, one built by analogy with a form of Ba₄TiAs₄, in space group P-43n, lies 17 meV per atom below the crystal."], "on_the_method": {"known_error": "This sort of defect wasn't checked systematically, but donors' levels deeper than 0.1 eV were 0.3 eV from measured ones on average, and anion vacancies' 0.5 eV."}}, "run_times": {"this_property": ["Our DFT code, r²SCAN single point, 2 runs (18 atoms): 16 s (16 k-points) and 27 s (54 k-points) on 4 vCPUs (AMD EPYC).", "Our DFT code, r²SCAN single point with band energies, 3 runs (18 atoms, 54 k-points): from 12 s (bands at 9 k-points) to 19 s (bands at 38 k-points) on 16 vCPUs (AMD EPYC), summing to 43 s.", "Our DFT code, HSE06 single point with band energies (18 atoms, 36 k-points, bands at 5 k-points): 5.9 min on 32 vCPUs (Intel Xeon).", "Our DFT code, r²SCAN single point with band energies (18 atoms, 36 k-points, bands at 4 k-points): 32 s on 4 vCPUs (Intel Xeon).", "Our DFT code, r²SCAN DFPT Γ-point phonons, permittivity and Born charges with their ground state (18 atoms, 54 k-points, further k-points of its own for the field's response): 1.8 min on 16 vCPUs (AMD EPYC).", "pydefect, finite-size charge corrections, 18 runs: 2 to 4 s each on 4 vCPUs, summing to 46 s.", "Its runs, timed or not, include those on the perfect crystal, and the semilocal search for the defect's structures."]}}